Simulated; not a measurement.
{"formula": "ZnS", "space_group": "F-43m", "property": "point defect", "of": {"defect": "In on Zn's site"}, "method": {"name": "r²SCAN supercell at one k-point, searched from several starting structures in PBEsol, corrected for its size, and set against HSE06's band edges, with the energies of the states that are stable or nearly so from a larger supercell of 128 atoms", "program": "VASP 6.6.1, with our DFT code for the band edges and the permittivity, and pydefect 0.10.1 for the correction", "known_error": "Twenty donors' levels were 0.15 eV from measured ones on average, but the seven deeper than 0.1 eV were 0.4 off and the worst 1.4; formation energies were 0.5 eV off for Schottky and Frenkel pairs, nearly all in halides, and a like calculation of neutral oxygen vacancies was 0.8 eV off; those tests had no larger supercell."}, "notes": ["Charges from +1 to −1 were calculated, in a supercell of 54 atoms whose images lie 11.4 Å apart. There, at one mean-value k-point, away from Γ, VASP relaxed ten defect structures with PBEsol, and then, with r²SCAN, the best at each charge that the defect held. A relaxation stops, often at its first step in the second functional, once it is predicted to gain under 4 meV more in the first or 8 meV in the second, and that gain is counted. One that runs out of steps may have up to 50 meV left. The size correction (after Kumagai and Oba) uses a static permittivity of 8.5.", "The remaining notes are on the crystal's structure and ground state.", "The gap in r²SCAN is typically 20 to 30% too narrow, by our tests."], "caution": "Some of these results are doubtful; see the notes after them.", "structure": {"cell": {"a": 5.39}, "sites": [["Zn", "4a", 0, 0, 0], ["S", "4c", 0.25, 0.25, 0.25]], "relaxed_in": "r²SCAN", "starting_structure": "a measured one from the Crystallography Open Database"}, "values": {"host_band_gap_eV": 3.37, "stable_charges": [1, 0], "further_charges_may_be_stable": true, "transition_levels": [{"charges": "+1/0", "above_valence_band_eV": null, "below_conduction_band_eV": null}], "formation_energy_with_fermi_level_at_valence_band_top_eV": {"+1": -1.5, "0": null, "-1": 4.85}, "formation_energy_with_fermi_level_in_mid_gap_eV": 0.18, "growth_for_these_energies": {"favours_the_defect": "most", "chemical_potentials_from_elements_at_0_K_eV": {"In": 0.0, "Zn": -0.56}, "in_equilibrium_with": ["solid InS from the Materials Project"]}, "unpaired_electrons": {"+1": 0, "0": 1}}, "ground_state": {"method": "r²SCAN", "program": "our DFT code", "energy_above_hull_meV_per_atom": 0, "magnetic_order": "none"}, "notes_on_the_results": {"notes": ["Aligned by the mean electrostatic potential, HSE06's valence-band top lies 0.46 eV below r²SCAN's, and its conduction-band bottom 0.20 eV above r²SCAN's, whose gap is 2.71 eV with the supercell's settings. Unless it is said below, a deep level stays put while those edges move, so its depth changes by that edge's shift.", "With r²SCAN, VASP also relaxed the states that are stable or nearly so in a larger supercell, of 128 atoms whose images lie 15.2 Å apart, and corrected them likewise. That changed their energies by −0.01 eV at +1, −0.11 eV at 0 with the electron trapped and −0.15 eV at −1. The results include those changes, while the structures, the relaxation that follows a capture and any other state's energy are the first cell's. Counting from the valence-band top, the first cell alone gave (+1/0) at 2.89 eV. Not all of that is settled.", "It isn't known whether the defect can turn negative.", "At a charge of +1, it has 4 S at 2.46 Å, where Zn had 4 S at 2.33 Å. At a charge of 0 the defect has the localised electron. 40% of its orbital is on one In, with 49% in all on four S nearby. The In's 4 bonds to S, of 2.46 Å, lengthen by 0.14 Å.", "At a charge of −1 it or the atoms near it can rearrange, but the best such structure that was found misses being stable by 0.19 eV where it comes nearest: it has 4 S at 2.65 to 3.12 Å and 3 Zn at 3.03 Å, where Zn had 4 S at 2.33 Å, and lies 1.1 Å off the site.", "The following capture's numbers are only for information, and aren't settled, since the energy of one of its two charges isn't. At a charge of 0 the defect can capture a hole from the valence-band top, which frees 2.80 eV. The atoms then move, by 2.4 amu^½ Å in mass-weighted distance, and give 0.70 eV to phonons, so the emission peaks at 2.09 eV. Of that relaxation, 0.13 eV is the correction for the cell's size, mostly for the ions' polarisation beyond it. The motion and its forces are only those within the cell. By the forces that set off that motion, the phonons' mean energy is 35 meV, and so the Huang–Rhys factor is 20. That makes the band 0.37 eV wide at half its height in the cold, and 0.48 eV at 300 K. The two states' parabolas cross 1.6 eV up, which is the classical barrier to capture without light. Any error in HSE06's gap passes into these energies.", "At a charge of 0 the electron is loosely trapped. In our tests such ones came out up to 1.1 eV deeper than in HSE06, so that charge's energy and levels aren't settled.", "These numbers aren't settled, and are only for information. With the Fermi level at the valence-band top, the formation energy came out at 1.29 eV at a charge of 0. A localised carrier's energy is from an orbital of the distorted cell without it, and moves with its band edge from r²SCAN to HSE06. Counted from the valence-band top, the runs put the level (+1/0) at 2.80 eV.", "With the Fermi level less than 1.50 eV above the valence-band top its energy is below zero, so it would form until it had pushed the Fermi level back.", "Only the nearest neighbours are listed, so longer bonds may be left out. HSE06 often makes so wide a gap too narrow, by a few tenths of an eV or, in the widest, by over 2 eV, so levels may lie further from one edge or both than is given, and one just inside the true gap may be missed. The edges' error also passes into the formation energies of charged states, and of those with a shallow or localised carrier."]}, "run_times": {"this_property": ["Our DFT code, r²SCAN single point (2 atoms, 6×6×6 k-mesh): 4 s on 4 vCPUs (AMD EPYC).", "Our DFT code, HSE06 single point (2 atoms, 6×6×6 k-mesh): 4 s on 16 vCPUs (AMD EPYC).", "Our DFT code, r²SCAN single point with band energies (2 atoms, 432 k-points, bands at 4 k-points): 3 s on 4 vCPUs (AMD EPYC).", "Our DFT code, r²SCAN DFPT Γ-point phonons, permittivity and Born charges with their ground state (2 atoms, 7×7×7 k-mesh, 7×7×7 k-mesh for the density and further k-points of its own for the field's response): 7 s on 4 vCPUs (AMD EPYC).", "pydefect, finite-size charge corrections, 17 runs: 2 to 3 s each on 4 vCPUs, summing to 42 s.", "Its runs, timed or not, include those on the perfect crystal, and any on an element, but not those behind its hull of competing phases."]}}